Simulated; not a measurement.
{"formula": "BaYAuTe2S", "space_group": "Cmcm", "property": "large polarons", "method": {"name": "r²SCAN+rVV10, by Fröhlich's model and Feynman's solution of it, from the band masses, the Born charges and the vibrations at Γ, with the response to a field in r²SCAN", "program": "dft", "known_error": "In our tests on six simple semiconductors and halides, the electrons' coupling lay within 20% of the value that follows from measurements in five (listed by Devreese, arXiv:cond-mat/0004497) and was half of it in CuCl (whose measured phonon we took from memory), and holes, edges of d or f bands and compounds of Pb, Bi or Po weren't tested."}, "notes": ["Spin–orbit coupling is left out. Where an edge is made of the levels of Au or Te, other than s levels, it can change that carrier's mass severalfold, and the other values change with the mass.", "Masses are in electron masses, at the polar phonons' energy from each band edge, and α is the Fröhlich coupling. The model leaves out short-range forces, which can trap a carrier whatever its α.", "Here k is in the reciprocal vectors of the cell that is given.", "The remaining notes are on the crystal's structure and ground state.", "Without spin–orbit coupling, a narrow gap in r²SCAN+rVV10 of a compound of Sb, Te, Hg or Tl can be too wide as well as too narrow."], "caution": "Some of these results are doubtful; see the notes after them.", "structure": {"cell": {"a": 4.35, "b": 14.744, "c": 10.708}, "sites": [["Ba", "4c", 0, 0.2715, 0.25], ["Y", "4a", 0, 0, 0], ["Au", "4c", 0, 0.5232, 0.25], ["Te", "8f", 0, 0.3561, 0.5544], ["S", "4c", 0, 0.9311, 0.25]], "relaxed_in": "r²SCAN+rVV10", "starting_structure": "a calculated one from the Open Quantum Materials Database"}, "values": {"electron_frohlich_coupling": null, "electron_polaron_binding_meV": null, "electron_polaron_mass_m_e": null, "hole_frohlich_coupling": null, "hole_polaron_binding_meV": null, "hole_polaron_mass_m_e": null, "mean_longitudinal_polar_phonon_meV": null}, "ground_state": {"method": "r²SCAN+rVV10", "program": "dft", "energy_above_hull_meV_per_atom": 73, "magnetic_order": "none"}, "notes_on_the_results": {"notes": ["A vibration at Γ is too near zero to tell whether the crystal would distort. It lies at 15i cm⁻¹, and its kinetic energy is 69% Au and 22% Te.", "ε∞ is 8.36. What follows is for the undistorted crystal, and leaves out any vibration that stays imaginary with the long wave's own field. By the others, 1/ε∞ − 1/ε₀, as a mean over directions, is 0.0613. The longitudinal polar modes that screen most lie between 15 and 30 meV. Of all this, only ε∞ counts as a value.", "Electrons, at the zone-boundary point k = (0, 1, 0): the conductivity mass is 0.57, and α uses ⟨√m⟩² = 0.60. Summed over the polar modes, α is 1.19, and with a mean phonon of 22 meV the length √(ħ/2mω) is 16.9 Å. The polaron is bound by 27.0 meV, and its mass is 0.71. None of these numbers for the electrons counts as a value, since the crystal may distort.", "Holes, at Γ: the conductivity mass is 0.32, and α uses ⟨√m⟩² = 0.40. Summed over the polar modes, α is 0.99, and with a mean phonon of 22 meV the length √(ħ/2mω) is 20.7 Å. The polaron is bound by 22.4 meV, and its mass is 0.40. With the band's anisotropy, the coupling is taken to add to the polaron's mass as α = 1.23 would in a round band. By direction and band, the masses run from about 0.15 to 1.3 or more, so one mass stands for them only roughly. None of these numbers for the holes counts as a value, since the crystal may distort.", "With so narrow a calculated gap, ε∞ and a light band's mass can be far off, and the polarons' values with them."]}, "run_times": {"this_property": ["r²SCAN+rVV10 finite-difference Γ-point phonons with their ground state, 2 runs (12 atoms): 2.0 min (80 k-points) and 5.5 min (288 k-points) on 16 vCPUs (Intel Xeon).", "r²SCAN DFPT permittivity and Born charges with their ground state (12 atoms, 80 k-points, further k-points of its own for the field's response): 2.2 min on 16 vCPUs (Intel Xeon).", "r²SCAN+rVV10 single point with band energies, 2 runs (12 atoms, 80 k-points, bands at 56 k-points): 18 to 19 s each on 16 vCPUs (Intel Xeon).", "r²SCAN+rVV10 single point with band energies (12 atoms, 80 k-points, bands at 1 k-point): 24 s on 4 vCPUs (Intel Xeon).", "Together these used 2.8 vCPU-hours."]}}